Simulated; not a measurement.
{"formula": "Ba2MgGa2P4", "space_group": "C2/m", "property": "refractive index and optical absorption", "method": {"name": "r²SCAN by independent particles, moved to HSE06's gap, without excitons, local fields, phonons or spin–orbit coupling", "program": "dft", "known_error": "In our tests on 54 crystals with direct gaps over 1.2 eV, it missed the refractive index measured below the gap by 3% on average, while Abbe numbers were about a quarter too high, and absorption near the edge was often only half the measured."}, "notes": ["Coordinates of k are in the reciprocal axes of the conventional cell."], "caution": "Some of these results are doubtful; see the notes after them.", "structure": {"cell": {"a": 15.57, "b": 3.944, "c": 7.37, "beta": 108.85}, "sites": [["Ba", "4i", 0.1223, 0, 0.5443], ["Mg", "2a", 0, 0, 0], ["Ga", "4i", 0.3335, 0, 0.0152], ["P", "4i", 0.214, 0, 0.1839], ["P", "4i", 0.4794, 0, 0.2307]], "relaxed_in": "r²SCAN", "starting_structure": "a calculated one from the Alexandria database"}, "values": {"refractive_index_at_long_wavelengths": 3.08, "electronic_permittivity": 9.5, "refractive_index_at_589_nm": 3.57, "refractive_index_at_589_nm_by_polarisation": {"along b": 3.37, "at 9° from c": 3.58, "nearly perpendicular to the bc plane": 3.74}, "birefringence_at_long_wavelengths": 0.148, "birefringence_at_589_nm": 0.365, "abbe_number": null, "onset_of_direct_absorption_at_1_per_μm_eV": 1.37, "onset_above_band_gap_eV": 0.45, "onset_of_direct_absorption_at_10_per_μm_eV": 2.34, "direct_absorption_at_589_nm_per_μm": 4.2, "efficiency_of_an_ideal_solar_cell_0.5_μm_thick_by_direct_absorption_percent": 18.0}, "ground_state": {"method": "r²SCAN", "program": "dft", "energy_above_hull_meV_per_atom": 72, "magnetic_order": "none"}, "notes_on_the_results": {"notes": ["Every transition is moved up by 0.38 eV, which makes the least direct gap 1.19 eV, as in HSE06. The band gap in HSE06 is 0.91 eV, and without phonons nothing is absorbed between the two.", "The transition across r²SCAN's least direct gap, at the zone-boundary point k = (1, 0, −0.5), is forbidden or nearly so: its Kane energy 2|p|²/m is under 0.01 eV. The first transition at that point whose mean Kane energy is 1 eV or more lies 1.58 eV higher.", "Some polarisation reaches 1 per μm at 1.33 eV, and at 1.84 eV all of them do, a spread of 0.52 eV. The first polarisation lies along b and the last at 31° from c, 90° apart.", "Up to 8 eV, the mean ε₂, smoothed by 0.1 eV, has a peak of 16 at 4.9 eV.", "Light of 589 nm lies above the direct gap, so the index there is the real part of a complex one, which we haven't tested and which can change fast with the wavelength. The mean index rises by 0.2016 from 656 to 486 nm, for an Abbe number of 12.8, which doesn't count, since the crystal absorbs at or near those wavelengths.", "Sunlight (AM1.5G) offers 52.1 mA/cm² above the band gap of 0.91 eV, of which a film 500 nm thick on a mirror, with no reflection at its front, absorbs 32.0 by direct transitions. With only the radiative loss of a perfect absorber with that gap, a film's efficiency would be 18.0%.", "The onsets share the error of HSE06's gap. In our tests on 27 semiconductors to which it gave under 1 eV, HSE06 missed the measured gap by 0.2 eV on average.", "The remaining notes are on the crystal's structure and ground state.", "At its size, the gap in r²SCAN is typically 20 to 40% too narrow, by our tests, and can be under half the real one."]}, "run_times": {"this_property": ["HSE06 single point with band energies (9 atoms, 80 k-points, bands at 5 k-points): 26 s on 16 vCPUs (AMD EPYC).", "r²SCAN single point with independent-particle optics (9 atoms, 160 k-points, 80-point k-mesh for the optics, 88 bands, k·p interpolation between the k-points): 54 s on 4 vCPUs (AMD EPYC).", "r²SCAN single point with independent-particle optics (9 atoms, 160 k-points, 1 k-point for the optics, 24 empty bands): 22 s on 4 vCPUs (AMD EPYC).", "Together these used 12 vCPU-minutes."]}}